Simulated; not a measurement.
{"formula": "CaCo2O4", "space_group": "Pnma", "property": "relaxed structure and formation energy", "method": {"name": "r²SCAN", "program": "dft", "known_error": "On oxides and halides in our tests, it missed measured formation enthalpies by 0.07 eV per atom and volumes by 1% on average. Its competing phases and elements may have used any of our builds. Put on one zero, their energies agreed within 0.13 meV per atom in nine of ten, but about one magnetic run in fifty ended in another state."}, "notes": ["A learned potential took the relaxation's first steps, and DFT finished it. No distortion of lower symmetry was looked for, except any that an order of spins or orbitals brings, so the crystal may be unstable against one.", "The hull is built from a list of measured and predicted phases of these elements, in the same method. Most of those were relaxed by a learned potential and then loosely by DFT, which in a few left the potential's cell as it was.", "In our tests the cohesive energies of 22 transition metals missed by 0.4 eV per atom on average, and a compound carries its elements' errors in proportion.", "A label such as Co1 counts that element's sites, in the structure's order.", "The formation energy is relative to fcc Ca, ferromagnetic fcc Co (lower in r²SCAN than its usual form) and O₂ molecules.", "A real form can lie above another if it is made at high pressure or temperature. DFT can also misrank two forms, as r²SCAN puts rutile above anatase, and hcp Co above bcc.", "The gap in r²SCAN is typically 20 to 30% too narrow, by our tests."], "structure": {"cell": {"a": 8.763, "b": 2.899, "c": 10.244}, "sites": [["Ca", "4c", 0.2385, 0.25, 0.1638], ["Co", "4c", 0.056, 0.25, 0.3883], ["Co", "4c", 0.0844, 0.25, 0.9024], ["O", "4c", 0.0804, 0.25, 0.5719], ["O", "4c", 0.3026, 0.25, 0.8453], ["O", "4c", 0.3862, 0.25, 0.5235], ["O", "4c", 0.4681, 0.25, 0.288]], "relaxed_in": "r²SCAN", "before_relaxation": {"source": "a calculated one from the Materials Project", "space_group": "Pnma", "cell": {"a": 8.775, "b": 2.904, "c": 10.26}, "sites": [["Ca", "4c", 0.2387, 0.25, 0.1635], ["Co", "4c", 0.0565, 0.25, 0.3884], ["Co", "4c", 0.0843, 0.25, 0.9022], ["O", "4c", 0.0801, 0.25, 0.5719], ["O", "4c", 0.3022, 0.25, 0.8452], ["O", "4c", 0.3861, 0.25, 0.5231], ["O", "4c", 0.4684, 0.25, 0.2878]]}}, "values": {"formation_energy_eV_per_atom": -1.908, "energy_above_hull_meV_per_atom": 34, "cohesive_energy_eV_per_atom": 5.18, "band_gap_eV": 1.28, "gap_is_direct": false, "least_direct_gap_eV": 1.3, "density_g_per_cm3": 5.66, "volume_Å3_per_atom": 9.29, "magnetic_order": "none", "dimensions_of_bonding": 3, "is_polar": false, "nearest_neighbours_Å": {"Co–O": 1.89, "Ca–O": 2.32}, "neighbours": {"Ca": "8 O at 2.32 to 2.42 Å", "Co1 and Co2": "6 O at 1.89 to 2.00 Å [CoO₆ octahedron, angles 82 to 99°]", "O1, O3 and O4": "3 Co at 1.89 to 1.96 Å and 2 Ca at 2.32 to 2.42 Å", "O2": "3 Co (2 at 1.96 and 1 at 2.00 Å) and 2 Ca at 2.38 Å"}, "shortest_distances_of_other_pairs_Å": {"Ca–Co": 2.8, "Co–Co": 2.88, "Ca–Ca": 2.9}, "lowest_mixture_of_other_formulas": [{"formula": "Ca2Co5O10", "space_group": "P-1", "share_of_atoms": 0.607, "formation_energy_eV_per_atom": -1.821, "structure_is_by_analogy": true}, {"formula": "Co3O4", "space_group": "Fd-3m", "share_of_atoms": 0.25, "formation_energy_eV_per_atom": -1.364, "structure_is_from": "the Materials Project"}, {"formula": "CaO", "space_group": "Fm-3m", "share_of_atoms": 0.143, "formation_energy_eV_per_atom": -3.219, "structure_is_from": "the Materials Project"}], "energy_above_that_mixture_meV_per_atom": -2}, "notes_on_the_results": {"notes": ["Through its 8 O, Ca shares faces with 2 Ca and 2 Co, edges with 5 Co, and corners with 2 Ca and 8 Co. Through its 6 O, Co1 shares faces with 2 Ca, edges with 4 Co, and corners with 6 Ca and 4 Co (Co–O–Co 123 to 131°). Through its 6 O, Co2 shares edges with 5 Ca and 4 Co, and corners with 2 Ca and 4 Co (Co–O–Co 123 to 131°).", "The crystal lies 34 meV per atom above another structure of this formula, one from the Materials Project in space group Pmmn. That structure has a formation energy of −1.942 eV per atom and 10.6 Å³ per atom, and is listed with 28 atoms in its primitive cell. On its own mesh of k-points, that structure's gap is 1.8 eV in r²SCAN.", "The relaxed crystal is itself among the listed phases, one from the Materials Project, and the Materials Project or the COD lists a sample in its space group.", "No lower state came from starting with parallel or opposed spins. The first, coarse run had moments, which died in the relaxation.", "The band gap is indirect, from the zone-boundary point k = (0.5, 0, 0) to Γ. The least direct gap lies at Γ. Here k is in the reciprocal axes of the conventional cell."]}, "run_times": {"relaxation_and_ground_state": ["The learned potential PET-OMat, first guess at the structure, which DFT may not use (28 atoms): 10 s on 4 vCPUs (AMD EPYC).", "r²SCAN single point (28 atoms, 40 k-points, spin-polarised): 39 s on 16 vCPUs (Intel Xeon).", "r²SCAN single point, 8 runs (28 atoms): from 5 s (24 k-points, light settings) to 1.8 min (56 k-points, spin-polarised, light settings) on 4 vCPUs, summing to 6.5 min.", "r²SCAN relaxation (28 atoms, 162 k-points, spin-polarised, 5 steps): 5 s on one H100 GPU.", "r²SCAN relaxation (28 atoms, 162 k-points, spin-polarised, 8 steps): 3.5 min on 4 vCPUs (Intel Xeon Platinum 8488C).", "r²SCAN single point with band energies, 2 runs (28 atoms, 40 k-points): 22 s (bands at 15 k-points) and 44 s (bands at 79 k-points) on 4 vCPUs (Intel Xeon 6975P-C).", "Together these used 55 vCPU-minutes and 5 s of an H100."]}}